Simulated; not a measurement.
{"formula": "MgZrNiRh", "space_group": "F-43m", "property": "relaxed structure and formation energy", "method": {"name": "r²SCAN", "program": "dft", "known_error": "On alloys and other crystals with few anions or none in our tests, it missed measured formation enthalpies by 0.05 eV per atom and volumes by 1.5% on average. Its competing phases and elements may have used any of our builds. Put on one zero, their energies agreed within 0.13 meV per atom in nine of ten, but about one magnetic run in fifty ended in another state."}, "notes": ["A learned potential took the relaxation's first steps, and DFT finished it. No distortion of lower symmetry was looked for, except any that an order of spins or orbitals brings, so the crystal may be unstable against one.", "The hull is built from a list of measured and predicted phases of these elements, in the same method. Most of those were relaxed by a learned potential and then loosely by DFT, which in a few left the potential's cell as it was.", "In our tests the cohesive energies of 22 transition metals missed by 0.4 eV per atom on average, and a compound carries its elements' errors in proportion.", "The states at the Fermi level are averaged over about 0.1 eV.", "Our list of phases has no other structure of this formula, so none was compared."], "caution": "Some of these results are doubtful; see the notes after them.", "structure": {"cell": {"a": 6.305}, "sites": [["Mg", "4a", 0, 0, 0], ["Zr", "4b", 0.5, 0.5, 0.5], ["Ni", "4c", 0.25, 0.25, 0.25], ["Rh", "4d", 0.75, 0.75, 0.75]], "relaxed_in": "r²SCAN", "before_relaxation": {"source": "a calculated one from the Alexandria database", "space_group": "F-43m", "cell": {"a": 6.365}, "sites": [["Mg", "4a", 0, 0, 0], ["Zr", "4b", 0.5, 0.5, 0.5], ["Ni", "4c", 0.25, 0.25, 0.25], ["Rh", "4d", 0.75, 0.75, 0.75]]}}, "values": {"formation_energy_eV_per_atom": -0.54, "energy_above_hull_meV_per_atom": 59, "cohesive_energy_eV_per_atom": 4.91, "band_gap_eV": 0.0, "states_at_fermi_level_per_eV_per_atom": 0.64, "unenhanced_sommerfeld_coefficient_mJ_per_K2_per_mol_of_atoms": 1.51, "density_g_per_cm3": 7.34, "volume_Å3_per_atom": 15.67, "magnetic_order": "none", "list_of_orders": [{"order": "parallel spins (0.4 μB on Ni and 0.2 μB on Rh)", "energy_meV_per_magnetic_atom": -17.9}, {"order": "spins opposed in 2/3 of the Ni–Ni pairs at 4.46 Å (0.3 μB on Ni)", "energy_meV_per_magnetic_atom": -6.3}, {"order": "no moments", "energy_meV_per_magnetic_atom": 0}], "dimensions_of_bonding": 3, "is_polar": false, "nearest_neighbours_Å": {"Mg–Rh": 2.73, "Zr–Ni": 2.73}, "neighbours": {"Mg": "4 Rh at 2.73 Å, 4 Ni at 2.73 Å and 6 Zr at 3.15 Å", "Zr": "4 Ni at 2.73 Å, 4 Rh at 2.73 Å and 6 Mg at 3.15 Å", "Ni": "4 Zr at 2.73 Å, 4 Mg at 2.73 Å and 6 Rh at 3.15 Å", "Rh": "4 Mg at 2.73 Å, 4 Zr at 2.73 Å and 6 Ni at 3.15 Å"}, "lowest_mixture_of_other_formulas": [{"formula": "MgZrRh2", "space_group": "Fm-3m", "share_of_atoms": 0.47, "formation_energy_eV_per_atom": -0.85, "structure_is_from": "the Materials Project"}, {"formula": "MgZrNi4", "space_group": "F-43m", "share_of_atoms": 0.235, "formation_energy_eV_per_atom": -0.383, "structure_is_by_analogy": true}, {"formula": "ZrNi", "space_group": "Cmcm", "share_of_atoms": 0.186, "formation_energy_eV_per_atom": -0.456, "structure_is_from": "the Materials Project"}, {"formula": "Mg44Rh7", "space_group": "F-43m", "share_of_atoms": 0.108, "formation_energy_eV_per_atom": -0.228, "structure_is_from": "the Materials Project"}], "energy_above_that_mixture_meV_per_atom": 59}, "notes_on_the_results": {"notes": ["The formation energy is relative to hcp Mg, ω-Zr (lower in r²SCAN than its usual form), ferromagnetic fcc Ni and fcc Rh.", "This is the lowest state found from nine collinear starts. The list's distances and energies, per Ni, are from rougher runs with fewer k-points, on the structure relaxed from parallel spins. With the two compared states relaxed and with the full k-points, the lowest of them loses its moments."]}, "run_times": {"relaxation_and_ground_state": ["The learned potential PET-OMat, first guess at the structure, which DFT may not use (4 atoms): 6 s on 4 vCPUs (AMD EPYC).", "r²SCAN single point, 13 runs: from 6 s (4 atoms, 5×5×5 k-mesh, spin-polarised) to 21 s (8 atoms, 256 k-points, spin-polarised, light settings) on 4 vCPUs (AMD EPYC), summing to 2.3 min.", "r²SCAN single point, 4 runs (8 atoms, 1,728 k-points, spin-polarised): 20 to 30 s each on 16 vCPUs (AMD EPYC), summing to 1.7 min.", "r²SCAN relaxation, 3 runs (4 atoms): from 8 s (9×9×9 k-mesh, 4 steps) to 26 s (15×15×15 k-mesh, 5 steps) on 4 vCPUs (AMD EPYC), summing to 52 s.", "r²SCAN relaxation, 4 runs (4 atoms, 3,456 k-points, spin-polarised, 4 steps): 10 to 15 s each on 16 vCPUs (AMD EPYC), summing to 54 s.", "r²SCAN single point (8 atoms, 256 k-points, spin-polarised, light settings): 32 s on 4 vCPUs (AMD EPYC).", "r²SCAN single point, 2 runs (4 atoms, 15×15×15 k-mesh, spin-polarised): 37 to 45 s each on 16 vCPUs (AMD EPYC).", "r²SCAN relaxation, 2 runs (4 atoms, 15×15×15 k-mesh, spin-polarised, 4 steps): 76 s to 1.7 min each on 16 vCPUs (AMD EPYC).", "r²SCAN single point with band energies (4 atoms, 9×9×9 k-mesh, bands at 132 k-points): 12 s on 4 vCPUs (AMD EPYC).", "Together these used 2.1 vCPU-hours."]}}